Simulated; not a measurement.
{"formula": "Mg4Ta2O9", "space_group": "P-3c1", "property": "a calculation that gave no result", "of": "the electronic and static permittivities, Born charges and optical vibrations at Γ", "method": {"name": "the dielectric response, starting from the crystal as relaxed in r²SCAN0", "program": "our DFT code", "in_general": "Perturbation theory gives the electronic permittivity and Born charges, without dispersion corrections. Where it can't take the ground state's functional, the crystal is relaxed in another. Harmonic vibrations give the ions' part. Against measurements, r²SCAN's electronic permittivity was typically 5% off (HSE06's 2%), at worst 31% high or 66% low, and the top frequency 3%. Across 120 crystals, r²SCAN's static permittivity was typically 4% off below 20, and 21% above. Our DFT code gives the electrons' response and force constants. A repeat uses VASP. Our own scripts take slopes where VASP gives only forces or Berry phases, impose symmetry and sum rules, find the modes, and apply Gonze and Lee's formulas."}, "notes": ["Its times may leave out other runs that it had begun."], "structure": {"cell": {"a": 5.126, "c": 13.954}, "sites": [["Mg", "4d", "1/3", "2/3", 0.0158], ["Mg", "4d", "1/3", "2/3", 0.3094], ["Ta", "4c", 0, 0, 0.1425], ["O", "6f", 0.2879, 0, 0.25], ["O", "12g", 0.0284, 0.3466, 0.9152]], "relaxed_in": "r²SCAN0", "starting_structure": "a measured one from the Crystallography Open Database"}, "notes_on_the_results": {"notes": ["It was stopped before it finished."]}, "run_times": {"this_calculation": ["Our DFT code, r²SCAN0 DFPT Γ-point phonons with their ground state, unfinished (30 atoms, 36 k-points): 5.0 h on 16 vCPUs (AMD EPYC)."]}}